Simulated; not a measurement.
{"formula": "Sc2GaGe", "space_group": "Amm2", "property": "magnetic ground state among collinear orders", "method": {"name": "r²SCAN", "program": "dft", "known_error": "On metals with no moment on V to Ni or in an f shell in our tests, it told rightly whether a magnet has a net moment or is an antiferromagnet in 4 of 7, gave moments to 7 of 18 that have no magnetic order, and made weak magnets' moments several times too large. Its competing phases and elements may have used any of our builds. Put on one zero, their energies agreed within 0.13 meV per atom in nine of ten, but about one magnetic run in fifty ended in another state."}, "structure": {"cell": {"a": 3.801, "b": 4.049, "c": 10.104}, "sites": [["Sc", "2a", 0, 0, 0], ["Sc", "2b", 0.5, 0, 0.2755], ["Ga", "2a", 0, 0, 0.7224], ["Ge", "2b", 0.5, 0, 0.5542]], "relaxed_in": "r²SCAN", "starting_structure": "a calculated one, made by putting other elements into a structure from the Materials Project or the Crystallography Open Database and relaxing it with the learned potential PET-OMat"}, "values": {"magnetic_order": "none", "kind_of_order_is_decided_in_this_method": true, "net_moment_μB_per_formula_unit": 0.0}, "ground_state": {"method": "r²SCAN", "program": "dft", "energy_above_hull_meV_per_atom": 1}, "notes_on_the_results": {"notes": ["No lower state came from starting with parallel or opposed spins."]}}